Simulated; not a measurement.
{"formula": "Tl2CuCdF6", "space_group": "I4/mmm", "property": "relaxed structure and formation energy", "method": {"name": "r²SCAN", "program": "our DFT code", "known_error": "On oxides and halides in our tests, it missed measured formation enthalpies by 0.07 eV per atom and volumes by 1% on average. Its competing phases and elements may have used any of our builds. Put on one zero, their energies agreed within 0.13 meV per atom in nine of ten, but about one magnetic run in fifty ended in another state."}, "notes": ["A learned potential took the relaxation's first steps, and DFT finished it. No distortion of lower symmetry was looked for, except any that an order of spins or orbitals brings, so the crystal may be unstable against one.", "The values with spin–orbit coupling rest on a further run, with no atom moved and the spins started along c. All the others leave it out. In our tests on six compounds, our DFT code and VASP differed by 0.01 eV per atom on average in the coupling's effect on the formation energy.", "The hull is built from a list of measured and predicted phases of these elements, in the same method. Most of those were relaxed by a learned potential and then loosely by DFT, which in a few left the potential's cell as it was.", "In our tests the cohesive energies of 22 transition metals missed by 0.4 eV per atom on average, and a compound carries its elements' errors in proportion.", "Without spin–orbit coupling, which lowers free atoms of Tl, Pb, Bi and Po, the cohesive energy is too high.", "A label such as F1 counts that element's sites, in the structure's order.", "The formation energy is relative to hcp Tl, fcc Cu, hcp Cd and F₂ molecules.", "Our list of phases has no other structure of this formula, so none was compared.", "Its gap is called direct or indirect in the zone of the magnetic cell, which is twice as large as the crystal's primitive cell and folds its bands.", "r²SCAN can choose the wrong magnetic order, or give one to a crystal that really has none."], "caution": "Some of these results are doubtful; see the notes after them.", "values": {"formation_energy_eV_per_atom": -2.077, "energy_above_hull_meV_per_atom": 9, "cohesive_energy_eV_per_atom": 3.52, "band_gap_eV": 1.38, "gap_is_direct": false, "least_direct_gap_eV": 1.43, "density_g_per_cm3": 7.47, "volume_Å3_per_atom": 15.53, "magnetic_order": "antiferromagnetic", "kind_of_order_is_decided_in_this_method": true, "net_moment_μB_per_formula_unit": 0.0, "formation_energy_with_spin_orbit_eV_per_atom": -2.036, "band_gap_with_spin_orbit_eV": 1.38, "dimensions_of_bonding": 3, "is_polar": false, "nearest_neighbours_Å": {"Cu–F": 1.92, "Cd–F": 2.17, "Tl–F": 2.94}, "neighbours": {"Tl": "12 F (4 at 2.94 and 8 at 3.06 Å) [TlF₁₂ cuboctahedron]", "Cu": "6 F (4 at 1.92 and 2 at 2.31 Å) [CuF₆ octahedron, uneven bonds]", "Cd": "6 F (2 at 2.17 and 4 at 2.24 Å) [CdF₆ octahedron]", "F1": "1 Cd at 2.17 Å, 1 Cu at 2.31 Å (Cd–F–Cu 180°) and 4 Tl at 2.94 Å", "F2": "1 Cu at 1.92 Å, 1 Cd at 2.24 Å (Cu–F–Cd 180°) and 4 Tl at 3.06 Å"}, "shortest_distances_of_other_pairs_Å": {"Tl–Cu": 3.7, "Tl–Cd": 3.7}, "lowest_mixture_of_other_formulas": [{"formula": "Tl2CuF4", "space_group": "Cmce", "share_of_atoms": 0.7, "formation_energy_eV_per_atom": -1.911, "structure_is_from": "our own calculations"}, {"formula": "CdF2", "space_group": "Fm-3m", "share_of_atoms": 0.3, "formation_energy_eV_per_atom": -2.495, "structure_is_from": "the Materials Project"}], "energy_above_that_mixture_meV_per_atom": 9}, "structure": {"cell": {"a": 5.885, "c": 8.966}, "sites": [["Tl", "4d", 0, 0.5, 0.25], ["Cu", "2a", 0, 0, 0], ["Cd", "2b", 0, 0, 0.5], ["F", "4e", 0, 0, 0.2577], ["F", "8h", 0.2303, 0.2303, 0]], "relaxed_in": "r²SCAN", "before_relaxation": {"source": "a calculated one from the Alexandria database", "space_group": "I4/mmm", "cell": {"a": 5.984, "c": 9.22}, "sites": [["Tl", "4d", 0, 0.5, 0.25], ["Cu", "2a", 0, 0, 0], ["Cd", "2b", 0, 0, 0.5], ["F", "4e", 0, 0, 0.2621], ["F", "8h", 0.2294, 0.2294, 0]]}}, "notes_on_the_results": {"notes": ["Through its 12 F, Tl shares faces with 6 Tl, 4 Cu and 4 Cd, and corners with 12 Tl. Through its 6 F, Cu shares faces with 8 Tl, and corners with 6 Cd. Through its 6 F, Cd shares faces with 8 Tl, and corners with 6 Cu.", "Without a U, the gap in r²SCAN of a compound with moments on an open d shell can be several times too narrow."]}, "run_times": {"relaxation_and_ground_state": ["The learned potential PET-MAD, first guess at the structure, which DFT may not use (10 atoms): 12 s on 4 vCPUs (AMD EPYC).", "Our DFT code, r²SCAN single point, 7 runs: from 6 s (10 atoms, 75 k-points, light settings) to 26 s (20 atoms, 32 k-points, spin-polarised, light settings) on 4 vCPUs (Intel Xeon), summing to 1.7 min.", "Our DFT code, r²SCAN relaxation, 4 runs (spin-polarised): from 10 s (10 atoms, 5×5×5 k-mesh, 6 steps) to 35 s (20 atoms, 216 k-points, 4 steps) on 16 vCPUs, summing to 69 s.", "Our DFT code, r²SCAN single point with band energies, 3 runs (20 atoms, spin-polarised): from 15 s (32 k-points, bands at 12 k-points) to 35 s (216 k-points, bands at 59 k-points) on 16 vCPUs (Intel Xeon), summing to 66 s.", "Our DFT code, r²SCAN+SOC single point with band energies (20 atoms, 32 k-points, bands at 12 k-points): 32 s on 16 vCPUs (Intel Xeon).", "Together these used 52 vCPU-minutes."]}}